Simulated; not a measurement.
{"title": "Co-reactant's ligand exchange, on α-cristobalite SiO₂(101) with 4.9 single silanols per nm²: first ZrCl₄ binds at O–H and loses Cl as HCl; then H₂O replaces the grafted group's Cl with OH, releasing HCl; and in this step H₂O replaces the grafted group's Cl with OH, releasing HCl", "sort": "co-reactant's ligand exchange", "process": "Steps of this sort occur in a co-reactant's half-cycle of atomic layer deposition. These molecules and this surface are one of many combinations that were calculated for comparison, and need not be a working process.", "equation": "O–ZrCl₂(OH)* + H₂O → O–ZrCl(OH)₂* + HCl", "notation": "A star marks what is bound to the surface. The atoms before a grafted atom count the surface's hydrogens that its ligands have taken, and it may be bonded to more.", "surface": "α-cristobalite SiO₂(101) with 4.9 single silanols per nm², carrying the product of O–H* + ZrCl₄ → O–ZrCl₃* + HCl, and then of O–ZrCl₃* + H₂O → O–ZrCl₂(OH)* + HCl. Its Zr atom is bonded to one O and one OH of the face's own", "molecules": ["ZrCl₄, zirconium tetrachloride", "H₂O, water", "HCl, hydrogen chloride"], "series": [{"series": "on α-cristobalite SiO₂(101) with 4.9 single silanols per nm²: first MCl₄ binds at O–H and loses Cl as HCl; then H₂O replaces the grafted group's Cl with OH, releasing HCl; and in this step H₂O replaces the grafted group's Cl with OH, releasing HCl", "what_changes": "the central atom M", "here": "Zr"}, {"series": "on α-cristobalite SiO₂(101) with 4.9 single silanols per nm²: first ZrL₄ binds at O–H and loses L as HL; then H₂O replaces the grafted group's L with OH, releasing HL; and in this step H₂O replaces the grafted group's L with OH, releasing HL", "what_changes": "the ligand L", "here": "Cl"}, {"series": "on α-cristobalite SiO₂(101) with 4.9 single silanols per nm²: H₂O replaces one Cl of grafted ZrCl₄ after another", "what_changes": "the number of ligands already replaced", "here": 1}], "method": {"slab": "The slab was cut from the bulk crystal, with two sheets of tetrahedra. Its lowest layers are held at the bulk's places, and their cut bonds are capped with H. Its top was annealed with the learned potential PET-MAD-S 1.6, and r²SCAN+rVV10 then chose among several forms. The cell has r²SCAN+rVV10's own lattice constants. For this record DFT relaxed all but the 40 held atoms of the slab's 116 (ZrSi₃₂H₁₆O₆₅Cl₂), in a periodic cell of 12.86 by 12.86 Å at 99° (1.63 nm²) that is 25 Å high. Any DFT that went into making the slab beforehand, as for its lattice constants, was done in our DFT code, another plane-wave PAW code.", "dft": "Plane-wave PAW DFT in VASP 6.6.1, with a cutoff of 500 eV, the Γ point alone, Gaussian smearing of 0.01 eV and a dipole correction. Each gas is one molecule in a box, at the same cutoff. The PAW datasets are VASP's Cl_h, H_GW, O_GW_new, Si and Zr_sv_GW, whose projectors are applied in real space on slabs. Structures were converged on r²SCAN+rVV10's own forces, to 0.03 eV/Å unless a doubt says otherwise, by our optimiser, in which a learned potential only chooses the next point. Each energy is then a single point from a fresh start, with its total moment held at a whole number. Where a closed shell on a slab had orbitals that polarise easily, or a narrow gap, a start with opposed moments was tried too, and a triplet if that won, if the gap was narrow or, in r²SCAN+rVV10, if one atom had filled and empty levels close together. A molecule with a small gap was tried at other total moments. Other methods began from r²SCAN+rVV10's moments, and on a slab kept an open shell's total. The lowest state is given, and that search can miss a lower one. The values in HSE06-D3(BJ), rev-vdW-DF2 and RPBE are such single points on r²SCAN+rVV10's structures, and not those methods' own minima or saddles. RPBE has no dispersion term, so can put a state that dispersion binds, as it does a large adsorbed molecule, far too high. Short launches in RPBE start each run, seed its spins, and print the charges of r²SCAN+rVV10's orbitals, which they then hold still. Their energies and forces, of which VASP can warn, aren't used.", "search": "Paths were searched with the potential PET-MAD (PET-MAD-S 1.6, learned from r²SCAN without spin), with D3(BJ) added. From 5 choices of reacting atoms it relaxed 220 poses with the bonds half made, tried to climb from 35 of them to saddles, and drove the bonds from 20 other starts, and found 19 paths, repeats included. The choices were of these sorts: at the grafted Zr, with the molecule's hydrogen going straight to the Cl; at the grafted Zr, with the molecule's proton passed on by an OH bonded to one Si; at the grafted Zr, with the molecule's proton passed on by an OH bonded to one Si and one Zr. A second learned potential made 161 further searches for saddles and relaxed 200 poses of the adsorbed gas. The path that is given began as the second potential's proposal. 10 of the lowest paths were then tried in DFT. The record gives one that runs downhill from the gas if there is one, and otherwise the lowest, preferring those without side reactions. Each saddle has a negative curvature in DFT, and was followed down on both sides. A lower path, or another reaction altogether, may exist. Any barrier between the gas and the path's start wasn't searched for in DFT.", "zero_point_terms": "They are harmonic, from the vibrations of 11 atoms at and around the reacting bonds, with all the others held. Each is for r²SCAN+rVV10's own states, and needn't suit a method whose value is between others. DFT's are from central differences of 0.03 Å, which soften the turning of an X–H, so that a free H₂'s or HF's reads up to about 200i cm⁻¹. "}, "known_errors": ["This sort of step missed our check against measurements. Against 4 measured apparent activation energies, of silanes with silica's OH and of water with Al–CH₃, with zero-point terms added, r²SCAN+rVV10 was off by 0.27 eV on average (31% of their mean size), and too low in 2. On the same structures the error was 0.26 eV (30%) in HSE06-D3(BJ), 0.28 eV (33%) in rev-vdW-DF2, 0.48 eV (56%) in RPBE. Of 5 differences over 0.3 eV between those cases, r²SCAN+rVV10 had the right sign in 3, and was off by 0.45 eV (55%) on average. One reference was measured in supercritical CO₂, and one is our slope through two measured rates. No barrier of a metal precursor, or on a nitride, was checked. As a rough test of energies, one molecule's ligand exchanges in r²SCAN+rVV10 released this share of a whole cycle's measured heat, which includes the film's condensation: 72% for Al₂O₃. These checks, and any counts of repeated searches, are from calculations in our DFT code, another code. On our DFT code's structures for 81 cases, VASP's barriers and energies differed from that code's by a mean 0.016 eV in r²SCAN+rVV10 (1.4% of their mean size), by 0.009 eV or less in HSE06-D3(BJ) and RPBE (under 1%), and by 0.031 eV in rev-vdW-DF2 (3%). In the 38 quickest of 64 cases that were repeated whole, r²SCAN+rVV10's values differed by a median 0.013 eV (1%). But three of those searches ended with another path or site, and had values up to fourfold, or 1.5 eV, apart.", "In 97 random steps of this kind, searched with one potential, a second search with twice the tries found a path more than 0.1 eV lower, or one with no barrier, in 16, where barriers averaged 0.9 eV. Three slower ones hadn't ended, and neither search can find a mechanism that wasn't among its routes.", "In our DFT code, a finer k-mesh moved barriers and reaction energies by under 0.01 eV on average (under 1%), and by 0.17 eV at most.", "Energies are electronic ones, extrapolated to no smearing, with no zero-point, thermal or entropy terms and no spin–orbit coupling. They hold for this slab and coverage, and the slab's size wasn't varied for this case."], "doubts": ["Some of these results are doubtful; see the notes after them."], "reacting_bonds": {"site_and_mechanism": "at the grafted Zr, with the molecule's hydrogen going straight to the Cl", "bonds_to_form": ["H118–Cl114", "Zr112–O117"], "bonds_to_break": ["O117–H118"], "bonds_free_to_break_or_stay": ["Zr112–Cl114"]}, "outcome": "One saddle was found on the path. The path's largest rise is from the adsorbed complex to the products apart.", "values": [{"quantity": "barrier", "definition": "The energy of the saddle less that of the adsorbed complex. The path itself starts 0.27 eV above the latter, and no barrier between those two was calculated.", "eV": {"r²SCAN+rVV10": 1.13, "HSE06-D3(BJ)": 1.14, "rev-vdW-DF2": 1.08, "RPBE": 0.95}, "agreement": "The slab's 3 methods with dispersion span 0.06 eV, or 5% of r²SCAN+rVV10's value.", "zero_point_term_to_add_eV": {"r²SCAN+rVV10": -0.13}}, {"quantity": "saddle's energy from the gas", "definition": "The energy of the saddle less that of the reactants apart. It's negative where the saddle lies below the gas's level.", "eV": {"r²SCAN+rVV10": -0.01, "HSE06-D3(BJ)": 0.11, "rev-vdW-DF2": 0.03, "RPBE": 0.36}, "agreement": "The slab's 3 methods with dispersion lie on both sides of zero, and span 0.12 eV.", "zero_point_term_to_add_eV": {"r²SCAN+rVV10": -0.02}}, {"quantity": "reverse barrier", "definition": "The energy of the saddle less that of the path's end.", "eV": {"r²SCAN+rVV10": 0.06, "HSE06-D3(BJ)": 0.07, "rev-vdW-DF2": 0.07, "RPBE": 0.09}, "agreement": "The slab's 3 methods with dispersion span 0.01 eV.", "zero_point_term_to_add_eV": {"r²SCAN+rVV10": -0.01}}, {"quantity": "largest rise", "definition": "Each method's own largest rise from one state to a later one, between the reactants and the products, among the states that it calculated. In r²SCAN+rVV10 it's from the adsorbed complex to the products apart.", "eV": {"r²SCAN+rVV10": 1.41, "HSE06-D3(BJ)": 1.35, "rev-vdW-DF2": 1.29, "RPBE": 0.95}, "agreement": "The slab's 3 methods with dispersion span 0.12 eV, or 9% of r²SCAN+rVV10's value.", "zero_point_term_to_add_eV": {"r²SCAN+rVV10": -0.16}}, {"quantity": "adsorption energy", "definition": "The energy of the adsorbed complex less that of the reactants apart. It's negative where the gas binds, before it reacts. Only places near the reacting sites were searched.", "eV": {"r²SCAN+rVV10": -1.14, "HSE06-D3(BJ)": -1.02, "rev-vdW-DF2": -1.05, "RPBE": -0.59}, "agreement": "The slab's 3 methods with dispersion agree on the sign, and span 0.12 eV, or 11% of r²SCAN+rVV10's value. RPBE, without dispersion, has the same sign as r²SCAN+rVV10.", "zero_point_term_to_add_eV": {"r²SCAN+rVV10": 0.11}}, {"quantity": "reaction energy", "definition": "The energy of the products apart less that of the reactants apart. It's negative where the step releases energy. The surface after was relaxed from this path's end, and may not be in its lowest form.", "eV": {"r²SCAN+rVV10": 0.27, "HSE06-D3(BJ)": 0.33, "rev-vdW-DF2": 0.25, "RPBE": 0.26}, "agreement": "The slab's 3 methods with dispersion agree on the sign, and span 0.08 eV, or 30% of r²SCAN+rVV10's value. RPBE, without dispersion, has the same sign as r²SCAN+rVV10.", "zero_point_term_to_add_eV": {"r²SCAN+rVV10": -0.05}}, {"quantity": "reaction energy before anything leaves", "definition": "The energy of the path's end less that of the reactants apart.", "eV": {"r²SCAN+rVV10": -0.07, "HSE06-D3(BJ)": 0.04, "rev-vdW-DF2": -0.04, "RPBE": 0.27}, "agreement": "The slab's 3 methods with dispersion disagree on the sign, and span 0.11 eV. RPBE, without dispersion, has the opposite sign to r²SCAN+rVV10.", "zero_point_term_to_add_eV": {"r²SCAN+rVV10": -0.01}}, {"quantity": "desorption energy of what leaves", "definition": "The energy of the products apart less that of the path's end. It includes the surface's relaxation afterwards, and no barrier to it was searched for.", "eV": {"r²SCAN+rVV10": 0.35, "HSE06-D3(BJ)": 0.28, "rev-vdW-DF2": 0.28, "RPBE": -0.02}, "agreement": "The slab's 3 methods with dispersion agree on the sign, and span 0.07 eV, or 20% of r²SCAN+rVV10's value.", "zero_point_term_to_add_eV": {"r²SCAN+rVV10": -0.04}}], "rate_constants": {"about": "log₁₀ of rates in s⁻¹ over one saddle at one site, by harmonic transition-state theory. Each takes its method's energies, and r²SCAN+rVV10's quantum vibrations of the atoms that the zero-point terms cover, with those under 50 cm⁻¹ raised to that. The spread is that of the methods with dispersion. It isn't the whole error, since tunnelling, other paths, anharmonic motion and the other atoms' entropy are left out. None is given where a barrier is too low for the theory, or from a molecule that the method binds by under 3kT. They haven't been checked against measurements, and aren't rates of growth or etching.", "tables": [{"of": "From the gas over the saddle. It's for a free site and an ideal gas at 1 Torr, and holds while adsorbed molecules mostly desorb again. None is given where they would mostly fill the site. The products lie above this saddle, so the whole step can be far slower.", "rates": [{"celsius": 200, "log10_per_second": {"r²SCAN+rVV10": null, "HSE06-D3(BJ)": 2.0, "rev-vdW-DF2": 2.9, "RPBE": -0.6}}, {"celsius": 300, "log10_per_second": {"r²SCAN+rVV10": 3.3, "HSE06-D3(BJ)": 2.2, "rev-vdW-DF2": 3.0, "RPBE": 0.1}, "spread_in_decades": 1.1}, {"celsius": 400, "log10_per_second": {"r²SCAN+rVV10": 3.3, "HSE06-D3(BJ)": 2.4, "rev-vdW-DF2": 3.0, "RPBE": 0.6}, "spread_in_decades": 0.9}]}, {"of": "From the adsorbed complex over the saddle. The molecule can desorb instead, so this doesn't rank gases by how readily they react. The products lie above this saddle, so the whole step can be far slower.", "rates": [{"celsius": 100, "log10_per_second": {"r²SCAN+rVV10": -0.3, "HSE06-D3(BJ)": -0.4, "rev-vdW-DF2": 0.4, "RPBE": 2.1}, "spread_in_decades": 0.8}, {"celsius": 200, "log10_per_second": {"r²SCAN+rVV10": 2.7, "HSE06-D3(BJ)": 2.6, "rev-vdW-DF2": 3.3, "RPBE": 4.6}, "spread_in_decades": 0.7}, {"celsius": 300, "log10_per_second": {"r²SCAN+rVV10": 4.7, "HSE06-D3(BJ)": 4.6, "rev-vdW-DF2": 5.1, "RPBE": 6.2}, "spread_in_decades": 0.5}, {"celsius": 400, "log10_per_second": {"r²SCAN+rVV10": 6.1, "HSE06-D3(BJ)": 6.0, "rev-vdW-DF2": 6.5, "RPBE": 7.4}, "spread_in_decades": 0.5}]}]}, "notes": ["A separate search over sites and conformers found no product of this equation alone that lies more than 0.05 eV below this path's.", "HSE06-D3(BJ)'s exact exchange is on VASP's coarser grid (PRECFOCK = Fast). "], "states": {"about": "All of these are r²SCAN+rVV10's, unless a key names another method. An atom's number is its place in the cell, and a bonded neighbour is any atom within about 1.3 times the sum of the covalent radii, which at a saddle can be a mere contact. Energies count from the surface before the step, with any arriving gas far away. An imaginary wavenumber is from DFT's curvature along a direction that the optimiser's model gave, so its size is roughly a lower limit. Stiff vibrations are the harmonic ones above 1300 cm⁻¹, of the atoms around the reacting bonds alone. A slab's gap and edges are those of the whole thin slab at its k-points, surface states and underside included, so they aren't the material's own. Where a molecule has no bound empty level, its LUMO is a state of its box. The dipole is the whole cell's, and is positive where its positive end is on top. Bader's charges are from VASP's smooth valence density, in basins that critic2 found, and in tests lay up to 0.23 e from those of our DFT code (about 6% of Si's, and 10% of H's). ", "in_order": [{"state": "the surface before the step", "is": "a minimum", "lengths_Å": {"Zr112–Cl114": 2.41}, "stiff_vibrations_per_cm": [3653, 3838], "bonded_neighbours_Å": {"Zr112": "O98 1.94, O115 1.97, O104 2.43, Cl113 2.36, Cl114 2.41", "Cl114": "Zr112 2.41"}, "bader_charges_e": {"Zr112": 2.55, "Cl114": -0.66}, "gap_eV": {"r²SCAN+rVV10": 5.26, "HSE06-D3(BJ)": 6.22}, "band_edges_from_the_vacuum_eV": {"r²SCAN+rVV10": {"highest_filled": -8.13, "lowest_empty": -2.87}, "HSE06-D3(BJ)": {"highest_filled": -8.77, "lowest_empty": -2.55}}, "dipole_e_Å": -0.36}, {"state": "the arriving gas", "is": "a molecule of H₂O", "lengths_Å": {"O117–H118": 0.96}, "stiff_vibrations_per_cm": [1629, 3778, 3882], "bonded_neighbours_Å": {"O117": "H118 0.96, H119 0.96", "H118": "O117 0.96"}, "bader_charges_e": {"O117": -1.25, "H118": 0.62}, "homo_lumo_gap_eV": {"r²SCAN+rVV10": 7.19, "HSE06-D3(BJ)": 7.95}}, {"state": "the adsorbed complex", "is": "a minimum off the path, the lowest that was found with the gas whole, which may lie at another site", "energy_eV": -1.14, "lengths_Å": {"O117–H118": 0.99, "O117–Zr112": 2.29, "H118–O97": 1.68}, "stiff_vibrations_per_cm": [1633, 3260, 3559, 3797, 3815], "bonded_neighbours_Å": {"O97": "H101 0.97, Si73 1.65", "Zr112": "O98 1.98, O115 1.99, O117 2.29, O104 2.41, Cl113 2.37, Cl114 2.49", "O117": "H119 0.96, H118 0.99, Zr112 2.29", "H118": "O117 0.99"}, "bader_charges_e": {"O97": -1.5, "Zr112": 2.61, "O117": -1.32, "H118": 0.68, "sum over the atoms from the gas": 0.03}, "gap_eV": {"r²SCAN+rVV10": 5.26, "HSE06-D3(BJ)": 6.24}, "dipole_e_Å": -0.4}, {"state": "the path's start", "is": "a minimum", "energy_eV": -0.87, "lengths_Å": {"H118–Cl114": 2.75, "Zr112–O117": 2.44, "O117–H118": 0.97, "Zr112–Cl114": 2.46}}, {"state": "the saddle", "is": "a saddle", "energy_eV": -0.01, "lengths_Å": {"H118–Cl114": 1.28, "Zr112–O117": 2.05, "O117–H118": 2.93, "Zr112–Cl114": 3.07}, "angles_deg": {"O117–H118–Cl114": 93, "Zr112–Cl114–H118": 91, "H118–O117–Zr112": 82, "Cl114–Zr112–O117": 76}, "stiff_vibrations_per_cm": [2933, 3706, 3783, 3844], "bonded_neighbours_Å": {"Zr112": "O98 1.94, O115 1.99, O117 2.05, O104 2.34, Cl113 2.38, Cl114 3.07", "Cl114": "H118 1.28, Zr112 3.07", "O117": "H119 0.96, Zr112 2.05", "H118": "Cl114 1.28"}, "bader_charges_e": {"Zr112": 2.61, "Cl114": -0.3, "O117": -1.33, "H118": 0.33}, "gap_eV": {"r²SCAN+rVV10": 5.66, "HSE06-D3(BJ)": 6.7}, "dipole_e_Å": 0.16}, {"state": "the path's end", "is": "a minimum", "energy_eV": -0.07, "lengths_Å": {"H118–Cl114": 1.3, "Zr112–O117": 2.04, "O117–H118": 3.4, "Zr112–Cl114": 3.14}, "stiff_vibrations_per_cm": [2696, 3691, 3804, 3832], "bonded_neighbours_Å": {"Zr112": "O98 1.94, O115 1.99, O117 2.04, O104 2.33, Cl113 2.42, Cl114 3.14", "Cl114": "H118 1.30, Zr112 3.14", "O117": "H119 0.96, Zr112 2.04", "H118": "Cl114 1.30"}, "bader_charges_e": {"Zr112": 2.62, "Cl114": -0.37, "O117": -1.3, "H118": 0.36}, "gap_eV": {"r²SCAN+rVV10": 5.62, "HSE06-D3(BJ)": 6.74}, "dipole_e_Å": 0.08}, {"state": "the surface after the step", "is": "a minimum", "lengths_Å": {"Zr112–O117": 2.03}, "stiff_vibrations_per_cm": [3694, 3796, 3842], "bonded_neighbours_Å": {"Zr112": "O98 1.94, O115 1.98, O117 2.03, O104 2.36, Cl113 2.37", "O117": "H119 0.96, Zr112 2.03"}, "bader_charges_e": {"Zr112": 2.61, "O117": -1.3}, "gap_eV": {"r²SCAN+rVV10": 5.73, "HSE06-D3(BJ)": 6.76}, "band_edges_from_the_vacuum_eV": {"r²SCAN+rVV10": {"highest_filled": -8.05, "lowest_empty": -2.32}, "HSE06-D3(BJ)": {"highest_filled": -8.74, "lowest_empty": -1.98}}, "dipole_e_Å": -0.09}, {"state": "the leaving gas", "is": "a molecule of HCl", "lengths_Å": {"H118–Cl114": 1.28}, "stiff_vibrations_per_cm": [2976], "bonded_neighbours_Å": {"Cl114": "H118 1.28", "H118": "Cl114 1.28"}, "bader_charges_e": {"Cl114": -0.3, "H118": 0.3}, "homo_lumo_gap_eV": {"r²SCAN+rVV10": 7.79, "HSE06-D3(BJ)": 8.31}}]}, "structures": {"about": "Positions in Å of the reacting groups and the atoms that hold them, with the vacuum along +z. The slab is periodic in its plane, so two bonded atoms may be printed a cell apart. The minima and saddles are r²SCAN+rVV10's.", "the path's start": "O98 1.66 11.23 13.82; O104 4.67 11.64 14.19; Zr112 2.66 11.48 15.50; Cl113 0.92 10.94 17.02; Cl114 4.49 10.82 17.01; O115 2.67 13.44 15.65; O117 2.85 9.06 15.21; H118 2.98 8.71 16.11; H119 2.05 8.65 14.86", "the saddle": "O98 1.52 11.22 13.83; O104 4.77 11.61 14.17; Zr112 2.74 11.39 15.33; Cl113 1.38 10.86 17.22; Cl114 4.92 11.79 17.46; O115 2.89 13.38 15.45; O117 3.69 9.57 15.40; H118 4.68 10.62 17.95; H119 3.25 8.91 15.95", "the path's end": "O98 1.53 11.20 13.84; O104 4.77 11.63 14.19; Zr112 2.75 11.39 15.33; Cl113 1.40 10.90 17.27; Cl114 4.64 11.88 17.79; O115 2.86 13.37 15.47; O117 3.75 9.62 15.45; H118 3.44 11.59 18.20; H119 3.55 9.03 16.18"}, "notes_on_the_results": {"doubts": ["At the saddle none of the step's own bonds is clearly forming or breaking: each is either well beyond a bond's length or little changed by the unstable mode, in which H118 moves most. So it's either a very loose saddle or that of another motion on the way, such as a group's turning. Values that rest on it are this path's, and a better path may lie lower."]}, "run_times": ["search for the lowest product with the learned potential PET-MAD and D3(BJ), 3 runs (117 to 119 atoms): 646 to 716 s each on 16 vCPUs (AMD EPYC).", "first guesses at the step's saddles with the learned potential PET-MAD and D3(BJ), 3 runs (117 to 119 atoms): 393 to 599 s each on 16 vCPUs (AMD EPYC).", "relaxations with a learned potential, and not DFT, 4 runs (115 to 119 atoms): 36 to 47 s each on one shared H100.", "checks of the proposed structures with the learned potential PET-MAD and D3(BJ), 4 runs (117 to 119 atoms): 30 to 337 s each on 8 vCPUs (AMD EPYC, Intel Xeon).", "r²SCAN+rVV10 relaxation in VASP, with the learned potential PET-MAD choosing the steps, 21 runs (112 to 119 atoms): 305 to 984 s each on 32 vCPUs (AMD EPYC, Intel Xeon).", "r²SCAN+rVV10 single point in VASP, after a rough start in RPBE, 24 runs (112 to 119 atoms): 266 to 1,093 s each on 32 vCPUs (AMD EPYC, Intel Xeon).", "r²SCAN+rVV10 relaxation of a molecule in VASP, with the learned potential PET-MAD choosing the steps, 3 runs (2 to 5 atoms): 82 to 318 s each on 8 vCPUs (AMD EPYC, Intel Xeon).", "r²SCAN+rVV10 single point of a molecule in VASP, after a rough start in RPBE, 3 runs (2 to 5 atoms): 86 to 165 s each on 8 vCPUs (AMD EPYC, Intel Xeon).", "search for the step's paths with the learned potential PET-MAD and D3(BJ) (119 atoms): 5,862 s on 16 vCPUs (AMD EPYC).", "searches for saddles and their ends with a learned potential, and not DFT, 3 runs (119 atoms): 10 to 189 s each on one shared H100.", "turning groups about their bonds, with no energies: 2 s on 4 vCPUs (Intel Xeon).", "r²SCAN+rVV10 search for saddles and their ends in VASP, with the learned potential PET-MAD choosing the steps (119 atoms): 18,177 s on 32 vCPUs (Intel Xeon).", "rev-vdW-DF2 single point of a molecule in VASP, after a rough start in RPBE, 2 runs (2 to 3 atoms): 31 s each on 8 vCPUs (AMD EPYC).", "RPBE single point of a molecule in VASP, after a rough start in RPBE, 2 runs (2 to 3 atoms): 17 to 19 s each on 8 vCPUs (AMD EPYC).", "HSE06-D3(BJ) single point of a molecule in VASP, after a rough start in RPBE, 2 runs (2 to 3 atoms): 25 to 26 s each on 8 vCPUs (AMD EPYC).", "rev-vdW-DF2 single point in VASP, after a rough start in RPBE, 5 runs (116 to 119 atoms): 372 to 529 s each on 16 vCPUs (AMD EPYC, Intel Xeon).", "RPBE single point in VASP, after a rough start in RPBE, 5 runs (116 to 119 atoms): 141 to 1,381 s each on 16 vCPUs (AMD EPYC).", "HSE06-D3(BJ) single point in VASP, after a rough start in RPBE, 5 runs (116 to 119 atoms): 356 to 1,586 s each on 32 vCPUs (AMD EPYC, Intel Xeon).", "r²SCAN+rVV10 force constants by finite differences in VASP, 5 runs (116 to 119 atoms): 3,976 to 8,506 s each on 32 vCPUs (AMD EPYC, Intel Xeon).", "r²SCAN+rVV10 force constants by finite differences in VASP, 2 runs (2 to 3 atoms): 207 to 363 s each on 8 vCPUs (AMD EPYC)."]}